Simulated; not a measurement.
{"formula": "Li2Pd3Al", "space_group": "P-3m1", "property": "optical response and colour of a metal", "method": {"name": "r²SCAN", "program": "dft", "known_error": "In our tests on 21 metals, its reflectance near 633 nm missed the measured one by 4 percentage points in the median, but by 19 to 28 in copper, TiN and AuAl₂, and in an earlier test by 38 in VN."}, "notes": ["The spectrum is that of independent particles, without local fields or spin–orbit coupling. The free electrons' damping isn't calculated, but taken as 0.1 eV. The transitions between bands are smeared by 0.1 eV, and their lifetimes, which would smooth peaks and dips, are left out.", "A reflectance is a flat surface's at normal incidence, and the colour is that of its mirror reflection in daylight. They and ε are means over polarisations. The film is free-standing and has that mean ε, and the sunlight is AM1.5G. The sphere is far smaller than the wavelength, and a value for a range is a mean over photon energy.", "The lowest plasmon is taken as the first energy at which ε₁ rises through zero with an ε₂ under 2, or under 5 if that zero is sharp."], "structure": {"cell": {"a": 4.215, "c": 5.147}, "sites": [["Li", "2d", "1/3", "2/3", 0.1587], ["Pd", "1a", 0, 0, 0], ["Pd", "2d", "1/3", "2/3", 0.6601], ["Al", "1b", 0, 0, 0.5]], "relaxed_in": "r²SCAN", "starting_structure": "a calculated one from the Open Quantum Materials Database"}, "values": {"unscreened_plasma_energy_of_free_electrons_eV": 5.46, "least_unscreened_plasma_energy_over_polarisations_eV": 5.13, "polarisation_of_plasmon_and_onset": "none, as they are those of the mean ε", "lowest_plasmon_eV": null, "interband_onset_eV": null, "reflectance_percent": {"450 nm": 58, "550 nm": 64, "633 nm": 67, "650 nm": 68}, "permittivity_at_633_nm": {"ε1": -11, "ε2": 15}, "interband_ε2": {"0.5 eV": 82, "0.75 eV": 62, "1 eV": 39, "1.25 eV": 27, "1.5 eV": 21, "2 eV": 14, "3 eV": 8.1, "5 eV": 4.5}, "plasmonic_quality_−ε1/ε2_at_633_nm": 0.75, "colour_CIELAB": {"L*": 84, "a*": 0, "b*": 5, "C*": 5}, "sunlight_absorbed_by_an_opaque_piece_percent": 30, "daylight_through_a_10_nm_film_percent": 30, "width_of_hyperbolic_range_eV": 0.0, "absorption_of_a_small_sphere_in_water_um2_per_um3": {"400 to 700 nm": 22, "700 to 1350 nm": 4.0}, "mean_interband_ε2_from_800_to_2500_nm": 44}, "ground_state": {"method": "r²SCAN", "program": "dft", "energy_above_hull_meV_per_atom": 0, "magnetic_order": "none"}, "notes_on_the_results": {"notes": ["The free electrons' plasma energy is 5.46 eV (5.6 across c and 5.1 along c). The mean ε₁ first rises through zero at 7.23 eV, but with an ε₂ of 2.3 that is too damped to count as a plasmon. With such a loss a zero counts only if its width is under a fifth of its energy, and this one's width is 4.41 eV. The mean ε has no plasmon up to 24 eV.", "The mean ε₂ of the transitions between bands is already over 1 at 0.3 eV, the lowest energy that is looked at, so no onset is given.", "The absorption of a small sphere of it in water has no strong, clear peak between 0.5 and 5 eV, but rises to 100 μm² per μm³ by 5 eV. The sphere's plasmon needs ε₁ near −3.5 and a small ε₂.", "From 7.09 eV to 7.27 eV, ε₁ is negative for one polarisation and positive for another, and that is the widest of several such stretches. But to count as hyperbolic it has to be larger in size than ε₂ in both, and no such range is 0.05 eV wide. Within that stretch it comes nearest at 7.20 eV, where ε is −0.08 + 2.3i across c and 0.08 + 2.4i along c."]}, "run_times": {"this_property": ["r²SCAN single point with independent-particle optics (6 atoms, 900 k-points, 74 bands, k·p interpolation between the k-points): 31 s on 4 vCPUs (AMD EPYC)."]}}